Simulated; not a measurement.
{"formula": "MgRh4Sn2", "space_group": "R-3m", "property": "orbital make-up of the electronic states", "method": {"name": "r²SCAN, with Löwdin's projections of the states", "program": "our DFT code", "known_error": "In our tests on 61 crystals, our DFT code and VASP agreed within 0.05 eV on a centre and 1 point on a share nine times in ten, but another choice of orbitals often changes a share by 10 to 60% of itself, and typically moves a centre by 0.1 eV, or by 0.3 for an early metal's d and 0.7 for a metal's p."}, "notes": ["Our DFT code projects the states on free atoms' orbitals, made orthogonal by Löwdin's method, and our own script averages over energy, so counts and shares are approximate.", "A shell's centre is the mean energy of the middle 80% of its filled states, over all its element's atoms, and its marks are the means around their 10% and 90% points. Its count includes its share of the bonds, so a formally empty shell has one too.", "Energies are from the Fermi level, and states are counted down to −12 eV, or −17 for Sn 5s and Sn 5p. A shell may have gaps between its marks, so its centre is a mean and needn't be a level. Weight in a distant band can pull a mark far out, and the centre too.", "Densities of states are of both spins, and are converged to about 5%, except beside narrow peaks and in dips. Those at the Fermi level are averaged over about 0.1 eV, so beside a steep edge they take in its tail.", "The rest of the states lies in shells that aren't named, such as most elements' outer s, or in no orbital, as between the atoms. Most metals' empty p shells aren't projected on, so their neighbours' counts and shares take in part of that weight.", "These states are calculated without spin–orbit coupling, which would split Sn 5p."], "values": {"filled_shells": {"Rh 4d": {"electrons_per_atom": 8.6, "centre_eV": -2.13, "lower_mark_eV": -4.1, "upper_mark_eV": -0.8}, "Sn 5s": {"electrons_per_atom": 1.3, "centre_eV": -8.16, "lower_mark_eV": -9.2, "upper_mark_eV": -3.9}, "Sn 5p": {"electrons_per_atom": 2.7, "centre_eV": -3.65, "lower_mark_eV": -5.2, "upper_mark_eV": -1.3}}, "states_at_the_fermi_level_per_eV_per_atom": 0.37, "mean_states_per_eV_per_atom_in_ranges_from_the_fermi_level": {"−1.5 to 0 eV": 1.26, "−0.3 to 0 eV": 0.45, "0 to 0.3 eV": 0.33, "0 to 1.5 eV": 0.35}, "shares_at_the_fermi_level_percent": {"Rh 4d": 74, "Sn 5p": 14, "Sn 5s": 3, "the rest": 9}, "states_at_the_fermi_level_per_eV_per_atom_of_its_element": {"Rh 4d": 0.48, "Sn 5s": 0.043, "Sn 5p": 0.18}}, "structure": {"cell": {"a": 4.351, "c": 21.406}, "sites": [["Mg", "3a", 0, 0, 0], ["Rh", "6c", 0, 0, 0.1248], ["Rh", "6c", 0, 0, 0.3749], ["Sn", "6c", 0, 0, 0.2467]], "relaxed_in": "r²SCAN", "starting_structure": "a calculated one from the Alexandria database"}, "ground_state": {"method": "r²SCAN", "program": "our DFT code", "energy_above_hull_meV_per_atom": 78, "magnetic_order": "none"}, "notes_on_the_results": {"notes": ["Within 1.5 eV of the Fermi level the density of states, per eV and atom and averaged over about 0.1 eV, is highest (2.26) at −1.25 eV. It stays above half of that from −2.28 to −0.68 eV, which reaches beyond those 1.5 eV. Within 1.5 eV of the Fermi level it is lowest (0.16) at +0.55 eV."]}, "run_times": {"this_property": ["Our DFT code, r²SCAN single point with density of states (7 atoms, 10×10×10 k-mesh, 18×18×18 k-mesh for the density of states): 29 s on 16 vCPUs (AMD EPYC)."]}}